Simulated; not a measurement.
{"formula": "Cs2Al2Si3O10", "space_group": "Fdd2", "property": "Raman spectrum", "method": {"name": "harmonic modes at Γ, from force constants, Born charges and Raman tensors by perturbation theory in r²SCAN, with Placzek's formula for a powder's areas at 532 nm and 300 K, off resonance", "program": "The DFT code, with our own scripts for the modes, their symmetries and their areas", "known_error": "In our tests on 40 insulators, half of 110 measured Raman lines were met within 1.4%, and nine in ten within 7%; the line of largest area was the one that is measured strongest in 8 of 10 crystals (whose spectra we took from memory), and no efficiency was set against a measured one."}, "notes": ["Strongest means of largest area. Widths aren't calculated, and a narrow line may stand taller.", "Only a few kinds of bond are examined in naming a mode's motion, so it may also stretch others.", "Stability away from Γ wasn't calculated.", "The remaining notes are on the crystal's structure and ground state.", "The gap in r²SCAN is typically 20 to 30% too narrow, by our tests."], "caution": "Some of these results are doubtful; see the notes after them.", "values": {"lines_allowed_by_symmetry": 99, "strongest_line_cm-1": 526, "strongest_line_percent_of_area": 16, "strongest_line_efficiency_1e-9_per_cm_per_sr": 12, "total_efficiency_1e-9_per_cm_per_sr": 74, "lines": [{"frequency_cm-1": 36, "symmetry": "A1", "area_percent_of_strongest": null, "kinetic_energy_and_motion": "Cs 95%"}, {"frequency_cm-1": 40, "symmetry": "A2", "area_percent_of_strongest": null, "kinetic_energy_and_motion": "Cs 98%"}, {"frequency_cm-1": 41, "symmetry": "B1", "area_percent_of_strongest": null, "kinetic_energy_and_motion": "Cs 83%"}, {"frequency_cm-1": 42, "symmetry": "B2", "area_percent_of_strongest": null, "kinetic_energy_and_motion": "Cs 91%"}, {"frequency_cm-1": 52, "symmetry": "B1", "area_percent_of_strongest": 2, "kinetic_energy_and_motion": "Cs 66%, O 21%"}, {"frequency_cm-1": 55, "symmetry": "B2", "area_percent_of_strongest": 3, "kinetic_energy_and_motion": "Cs 64%, O 22%"}, {"frequency_cm-1": 55, "symmetry": "A1", "area_percent_of_strongest": 19, "kinetic_energy_and_motion": "Cs 96%"}, {"frequency_cm-1": 56, "symmetry": "A2", "area_percent_of_strongest": 68, "kinetic_energy_and_motion": "Cs 93%"}, {"frequency_cm-1": 61, "symmetry": "A2", "area_percent_of_strongest": "<1", "kinetic_energy_and_motion": "Cs 85%"}, {"frequency_cm-1": 69, "symmetry": "B1", "area_percent_of_strongest": 14, "kinetic_energy_and_motion": "Cs 91%"}, {"frequency_cm-1": 69, "symmetry": "B2", "area_percent_of_strongest": 4, "kinetic_energy_and_motion": "Cs 85%"}, {"frequency_cm-1": 80, "symmetry": "A2", "area_percent_of_strongest": 2, "kinetic_energy_and_motion": "O 77%, Cs 19%"}, {"frequency_cm-1": 80, "symmetry": "A1", "area_percent_of_strongest": 4, "kinetic_energy_and_motion": "Cs 53%, O 29%"}, {"frequency_cm-1": 88, "symmetry": "A1", "area_percent_of_strongest": 5, "kinetic_energy_and_motion": "O 75%"}, {"frequency_cm-1": 101, "symmetry": "A2", "area_percent_of_strongest": 2, "kinetic_energy_and_motion": "O 55%, Si 27%"}, {"frequency_cm-1": 114, "symmetry": "B1", "area_percent_of_strongest": 7, "kinetic_energy_and_motion": "O 79%"}, {"frequency_cm-1": 115, "symmetry": "B2", "area_percent_of_strongest": 1, "kinetic_energy_and_motion": "O 78%"}, {"frequency_cm-1": 123, "symmetry": "A1", "area_percent_of_strongest": 15, "kinetic_energy_and_motion": "O 78%"}, {"frequency_cm-1": 124, "symmetry": "B2", "area_percent_of_strongest": 20, "kinetic_energy_and_motion": "O 77%, Si 15%"}, {"frequency_cm-1": 130, "symmetry": "B2", "area_percent_of_strongest": 2, "kinetic_energy_and_motion": "O 68%, Si 24%"}, {"frequency_cm-1": 131, "symmetry": "A2", "area_percent_of_strongest": 4, "kinetic_energy_and_motion": "O 79%"}, {"frequency_cm-1": 131, "symmetry": "B1", "area_percent_of_strongest": 8, "kinetic_energy_and_motion": "O 80%"}, {"frequency_cm-1": 150, "symmetry": "B1", "area_percent_of_strongest": "<1", "kinetic_energy_and_motion": "O 69%, Si 17%"}, {"frequency_cm-1": 166, "symmetry": "A1", "area_percent_of_strongest": 85, "kinetic_energy_and_motion": "O 75%"}, {"frequency_cm-1": 196, "symmetry": "A2", "area_percent_of_strongest": 2, "kinetic_energy_and_motion": "O 61%, Al 25%"}, {"frequency_cm-1": 201, "symmetry": "B2", "area_percent_of_strongest": "<1", "kinetic_energy_and_motion": "O 60%, Al 22%, Si 17%"}, {"frequency_cm-1": 202, "symmetry": "B1", "area_percent_of_strongest": 8, "kinetic_energy_and_motion": "O 62%, Si 33%"}, {"frequency_cm-1": 213, "symmetry": "A1", "area_percent_of_strongest": 15, "kinetic_energy_and_motion": "O 61%, Al 20%, Si 18%"}, {"frequency_cm-1": 243, "symmetry": "B2", "area_percent_of_strongest": "<1", "kinetic_energy_and_motion": "O 86%"}, {"frequency_cm-1": 253, "symmetry": "B1", "area_percent_of_strongest": "<1", "kinetic_energy_and_motion": "O 91%"}, {"frequency_cm-1": 258, "symmetry": "A2", "area_percent_of_strongest": "<1", "kinetic_energy_and_motion": "O 87%"}, {"frequency_cm-1": 266, "symmetry": "B1", "area_percent_of_strongest": "<1", "kinetic_energy_and_motion": "O 55%, Al 24%, Si 21%"}, {"frequency_cm-1": 268, "symmetry": "A1", "area_percent_of_strongest": 4, "kinetic_energy_and_motion": "O 72%"}, {"frequency_cm-1": 272, "symmetry": "B2", "area_percent_of_strongest": 3, "kinetic_energy_and_motion": "O 56%, Si 28%, Al 16%"}, {"frequency_cm-1": 291, "symmetry": "B1", "area_percent_of_strongest": 2, "kinetic_energy_and_motion": "O 79%"}, {"frequency_cm-1": 294, "symmetry": "B2", "area_percent_of_strongest": 4, "kinetic_energy_and_motion": "O 87%"}, {"frequency_cm-1": 298, "symmetry": "A1", "area_percent_of_strongest": 20, "kinetic_energy_and_motion": "O 89%"}, {"frequency_cm-1": 300, "symmetry": "A2", "area_percent_of_strongest": "<1", "kinetic_energy_and_motion": "O 71%, Si 18%"}, {"frequency_cm-1": 320, "symmetry": "A2", "area_percent_of_strongest": "<1", "kinetic_energy_and_motion": "O 65%, Al 25%"}, {"frequency_cm-1": 323, "symmetry": "B2", "area_percent_of_strongest": 2, "kinetic_energy_and_motion": "O 67%, Al 24%"}, {"frequency_cm-1": 325, "symmetry": "B1", "area_percent_of_strongest": 5, "kinetic_energy_and_motion": "O 77%"}, {"frequency_cm-1": 334, "symmetry": "A2", "area_percent_of_strongest": "<1", "kinetic_energy_and_motion": "O 79%"}, {"frequency_cm-1": 335, "symmetry": "B2", "area_percent_of_strongest": "<1", "kinetic_energy_and_motion": "O 83%"}, {"frequency_cm-1": 350, "symmetry": "A1", "area_percent_of_strongest": 3, "kinetic_energy_and_motion": "O 78%, Al 17%"}, {"frequency_cm-1": 364, "symmetry": "A1", "area_percent_of_strongest": 19, "kinetic_energy_and_motion": "O 81%"}, {"frequency_cm-1": 368, "symmetry": "B1", "area_percent_of_strongest": 2, "kinetic_energy_and_motion": "Al 46%, O 44%"}, {"frequency_cm-1": 375, "symmetry": "A2", "area_percent_of_strongest": 1, "kinetic_energy_and_motion": "O 80%"}, {"frequency_cm-1": 392, "symmetry": "B1", "area_percent_of_strongest": "<1", "kinetic_energy_and_motion": "O 90%"}, {"frequency_cm-1": 402, "symmetry": "B2", "area_percent_of_strongest": "<1", "kinetic_energy_and_motion": "O 56%, Si 28%, Al 15%"}, {"frequency_cm-1": 403, "symmetry": "A2", "area_percent_of_strongest": "<1", "kinetic_energy_and_motion": "O 66%, Si 23%"}, {"frequency_cm-1": 411, "symmetry": "A1", "area_percent_of_strongest": 1, "kinetic_energy_and_motion": "O 72%, Si 24%"}, {"frequency_cm-1": 415, "symmetry": "B2", "area_percent_of_strongest": "<1", "kinetic_energy_and_motion": "O 83%, Al 15%"}, {"frequency_cm-1": 420, "symmetry": "A2", "area_percent_of_strongest": "<1", "kinetic_energy_and_motion": "O 50%, Al 27%, Si 23%"}, {"frequency_cm-1": 428, "symmetry": "B1", "area_percent_of_strongest": 2, "kinetic_energy_and_motion": "O 66%, Si 17%, Al 17%"}, {"frequency_cm-1": 436, "symmetry": "A1", "area_percent_of_strongest": 70, "kinetic_energy_and_motion": "O 57%, Al 29%"}, {"frequency_cm-1": 441, "symmetry": "B1", "area_percent_of_strongest": "<1", "kinetic_energy_and_motion": "O 77%, Si 21%"}, {"frequency_cm-1": 452, "symmetry": "B2", "area_percent_of_strongest": "<1", "kinetic_energy_and_motion": "O 67%, Si 32%"}, {"frequency_cm-1": 482, "symmetry": "A2", "area_percent_of_strongest": 3, "kinetic_energy_and_motion": "O 87%"}, {"frequency_cm-1": 487, "symmetry": "A1", "area_percent_of_strongest": 19, "kinetic_energy_and_motion": "O 90%"}, {"frequency_cm-1": 526, "symmetry": "A1", "area_percent_of_strongest": 100, "kinetic_energy_and_motion": "O 96%"}, {"frequency_cm-1": 529, "symmetry": "A2", "area_percent_of_strongest": "<1", "kinetic_energy_and_motion": "O 92%"}, {"frequency_cm-1": 565, "symmetry": "B1", "area_percent_of_strongest": "<1", "kinetic_energy_and_motion": "O 64%, Si 25%"}, {"frequency_cm-1": 585, "symmetry": "A2", "area_percent_of_strongest": "<1", "kinetic_energy_and_motion": "O 52%, Al 25%, Si 23%"}, {"frequency_cm-1": 595, "symmetry": "B2", "area_percent_of_strongest": "<1", "kinetic_energy_and_motion": "O 62%, Al 23%, Si 15%"}, {"frequency_cm-1": 602, "symmetry": "A1", "area_percent_of_strongest": 5, "kinetic_energy_and_motion": "Al 46%, O 39%"}, {"frequency_cm-1": 616, "symmetry": "B1", "area_percent_of_strongest": "<1", "kinetic_energy_and_motion": "O 42%, Al 35%, Si 23%"}, {"frequency_cm-1": 635, "symmetry": "B2", "area_percent_of_strongest": "<1", "kinetic_energy_and_motion": "O 53%, Si 32%"}, {"frequency_cm-1": 635, "symmetry": "A2", "area_percent_of_strongest": "<1", "kinetic_energy_and_motion": "O 42%, Al 35%, Si 23%"}, {"frequency_cm-1": 663, "symmetry": "A1", "area_percent_of_strongest": 2, "kinetic_energy_and_motion": "Si 61%, O 31%"}, {"frequency_cm-1": 681, "symmetry": "B2", "area_percent_of_strongest": "<1", "kinetic_energy_and_motion": "Al 52%, O 27%, Si 21%"}, {"frequency_cm-1": 693, "symmetry": "A1", "area_percent_of_strongest": "<1", "kinetic_energy_and_motion": "Al 49%, O 29%, Si 22%"}, {"frequency_cm-1": 703, "symmetry": "B1", "area_percent_of_strongest": "<1", "kinetic_energy_and_motion": "Al 41%, O 33%, Si 26%"}, {"frequency_cm-1": 710, "symmetry": "B1", "area_percent_of_strongest": "<1", "kinetic_energy_and_motion": "O 35%, Si 35%, Al 29%"}, {"frequency_cm-1": 717, "symmetry": "A2", "area_percent_of_strongest": "<1", "kinetic_energy_and_motion": "Si 48%, Al 33%, O 19%"}, {"frequency_cm-1": 728, "symmetry": "B2", "area_percent_of_strongest": 1, "kinetic_energy_and_motion": "Al 37%, O 36%, Si 27%"}, {"frequency_cm-1": 730, "symmetry": "A1", "area_percent_of_strongest": 4, "kinetic_energy_and_motion": "Al 37%, O 36%, Si 26%"}, {"frequency_cm-1": 743, "symmetry": "B2", "area_percent_of_strongest": "<1", "kinetic_energy_and_motion": "Si 66%, O 24%"}, {"frequency_cm-1": 759, "symmetry": "B1", "area_percent_of_strongest": "<1", "kinetic_energy_and_motion": "Si 58%, O 30%"}, {"frequency_cm-1": 759, "symmetry": "A2", "area_percent_of_strongest": "<1", "kinetic_energy_and_motion": "O 42%, Al 35%, Si 23%"}, {"frequency_cm-1": 962, "symmetry": "A1", "area_percent_of_strongest": 2, "kinetic_energy_and_motion": "O 80%, Si 16%; stretches Si–O"}, {"frequency_cm-1": 965, "symmetry": "B1", "area_percent_of_strongest": "<1", "kinetic_energy_and_motion": "O 76%, Si 20%; stretches Si–O"}, {"frequency_cm-1": 966, "symmetry": "B2", "area_percent_of_strongest": "<1", "kinetic_energy_and_motion": "O 77%, Si 19%; stretches Si–O"}, {"frequency_cm-1": 967, "symmetry": "A2", "area_percent_of_strongest": "<1", "kinetic_energy_and_motion": "O 77%, Si 18%; stretches Si–O"}, {"frequency_cm-1": 977, "symmetry": "A1", "area_percent_of_strongest": 4, "kinetic_energy_and_motion": "O 64%, Si 35%; stretches Si–O"}, {"frequency_cm-1": 978, "symmetry": "B2", "area_percent_of_strongest": 2, "kinetic_energy_and_motion": "O 66%, Si 32%; stretches Si–O"}, {"frequency_cm-1": 989, "symmetry": "B1", "area_percent_of_strongest": 2, "kinetic_energy_and_motion": "O 67%, Si 31%; stretches Si–O"}, {"frequency_cm-1": 1005, "symmetry": "A1", "area_percent_of_strongest": 2, "kinetic_energy_and_motion": "O 70%, Si 28%; stretches Si–O"}, {"frequency_cm-1": 1010, "symmetry": "A2", "area_percent_of_strongest": "<1", "kinetic_energy_and_motion": "O 66%, Si 33%; stretches Si–O"}, {"frequency_cm-1": 1013, "symmetry": "B1", "area_percent_of_strongest": 1, "kinetic_energy_and_motion": "O 69%, Si 29%; stretches Si–O"}, {"frequency_cm-1": 1018, "symmetry": "B2", "area_percent_of_strongest": "<1", "kinetic_energy_and_motion": "O 68%, Si 31%; stretches Si–O"}, {"frequency_cm-1": 1026, "symmetry": "A2", "area_percent_of_strongest": "<1", "kinetic_energy_and_motion": "O 74%, Si 20%; stretches Si–O"}, {"frequency_cm-1": 1037, "symmetry": "B2", "area_percent_of_strongest": "<1", "kinetic_energy_and_motion": "O 81%, Si 16%; stretches Si–O"}, {"frequency_cm-1": 1045, "symmetry": "A1", "area_percent_of_strongest": 13, "kinetic_energy_and_motion": "O 79%, Si 20%; stretches Si–O"}, {"frequency_cm-1": 1046, "symmetry": "B1", "area_percent_of_strongest": 2, "kinetic_energy_and_motion": "O 83%; stretches Si–O"}, {"frequency_cm-1": 1054, "symmetry": "A2", "area_percent_of_strongest": "<1", "kinetic_energy_and_motion": "O 86%; stretches Si–O"}, {"frequency_cm-1": 1058, "symmetry": "A1", "area_percent_of_strongest": 7, "kinetic_energy_and_motion": "O 85%; stretches Si–O"}, {"frequency_cm-1": 1088, "symmetry": "A2", "area_percent_of_strongest": 1, "kinetic_energy_and_motion": "O 71%, Si 28%; stretches Si–O"}, {"frequency_cm-1": 1100, "symmetry": "B2", "area_percent_of_strongest": "<1", "kinetic_energy_and_motion": "O 71%, Si 27%; stretches Si–O"}, {"frequency_cm-1": 1101, "symmetry": "B1", "area_percent_of_strongest": "<1", "kinetic_energy_and_motion": "O 66%, Si 34%; stretches Si–O"}], "optical_modes_by_where_symmetry_allows_them": {"Raman": "25A2", "Raman and infrared": "24A1 + 25B1 + 25B2"}, "mean_electronic_permittivity": 2.4}, "structure": {"cell": {"a": 17.916, "b": 19.001, "c": 6.565}, "sites": [["Cs", "16b", 0.0447, 0.1932, 0], ["Al", "16b", 0.0442, 0.0892, 0.494], ["Si", "8a", 0, 0, 0.8777], ["Si", "16b", 0.0965, 0.4608, 0.7532], ["O", "16b", 0.0455, 0.0564, 0.7432], ["O", "16b", 0.0471, 0.4132, 0.9041], ["O", "16b", 0.0595, 0.4579, 0.5229], ["O", "16b", 0.0702, 0.1781, 0.4876], ["O", "16b", 0.1027, 0.0414, 0.3305]], "relaxed_in": "r²SCAN", "starting_structure": "a calculated one from the Materials Project"}, "ground_state": {"method": "r²SCAN", "program": "dft", "energy_above_hull_meV_per_atom": 13, "magnetic_order": "none"}, "notes_on_the_results": {"notes": ["Its lines under 50 cm⁻¹ aren't counted among the strongest, in the shares or in the efficiencies. They lie close to the laser's own line, and their areas go nearly as the inverse square of an unsure frequency. As calculated, and in percent of the strongest line above 50 cm⁻¹, those areas are 58 at 36, 10 at 40, 2 at 41 and under 1 at 42 cm⁻¹.", "The line at 166 cm⁻¹ is 85% as strong as the strongest, so a small error could make them change places.", "In the vibration at 526 cm⁻¹, with the largest move of an atom taken as 0.1 Å, the first-order changes of length include −0.01 to +0.03 Å for Si–O (1.61 to 1.65 Å long, and changing most at 1.65), −0.03 to +0.05 Å for Al–O (1.74 to 1.75 Å long) and −0.09 to +0.04 Å for Cs–O (3.10 to 3.68 Å long, and changing most at 3.49).", "For the three strongest lines above 50 cm⁻¹, the sites with at least 15% of the kinetic energy are: O5 (30%), O2 (27%) and O3 (27%) in the A1 line at 526 cm⁻¹; O5 (37%) and O2 (26%) in the A1 line at 166 cm⁻¹; O4 (37%) and Al (29%) in the A1 line at 436 cm⁻¹. An element's sites are numbered in the structure's order.", "Polar modes are given at their transverse frequencies, with only the Raman area that is scattered within about 15 cm⁻¹ of those. Their longitudinal and oblique waves scatter at other frequencies, up to 1128 cm⁻¹, and are left out of the lines, the total and the shares."]}, "run_times": {"this_property": ["r²SCAN DFPT Γ-point phonons, permittivity and Born charges with their ground state (34 atoms, 24 k-points, further k-points of its own for the field's response): 1.7 min on 16 vCPUs (AMD EPYC).", "r²SCAN DFPT Raman tensors and χ⁽²⁾ with their ground state (34 atoms, 3×3×3 k-mesh, further k-points of its own for the field's response): 65 s on 16 vCPUs (AMD EPYC).", "Together these used 45 vCPU-minutes."]}}